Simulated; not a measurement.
{"formula": "La2AcS3", "space_group": "Immm", "property": "relaxed structure and formation energy", "method": {"name": "r²SCAN+rVV10", "program": "dft", "known_error": "On compounds with a large volume per atom in our tests, it missed measured formation enthalpies by 0.06 eV per atom and volumes by 1.7% on average."}, "notes": ["A learned potential took the relaxation's first steps, and DFT finished it. No distortion of lower symmetry was looked for, except any that an order of spins or orbitals brings, so the crystal may be unstable against one.", "The values with spin–orbit coupling rest on a further run, with no atom moved. All the others leave it out.", "The hull is built from a list of measured and predicted phases of these elements, in the same method. Most of those were relaxed by a learned potential and then loosely by DFT, which in a few left the potential's cell as it was.", "The states at the Fermi level are averaged over about 0.1 eV.", "A label such as S1 counts that element's sites, in the structure's order.", "The formation energy is relative to double hcp La, fcc Ac and orthorhombic S₈.", "Our list of phases has no other structure of this formula, so none was compared.", "Actinium has no stable isotope, so this crystal is radioactive."], "values": {"formation_energy_eV_per_atom": -2.414, "energy_above_hull_meV_per_atom": 7, "cohesive_energy_eV_per_atom": 6.0, "band_gap_eV": 0.0, "states_at_fermi_level_per_eV_per_atom": 0.56, "unenhanced_sommerfeld_coefficient_mJ_per_K2_per_mol_of_atoms": 1.32, "density_g_per_cm3": 6.35, "volume_Å3_per_atom": 26.18, "magnetic_order": "none", "formation_energy_with_spin_orbit_eV_per_atom": -2.41, "band_gap_with_spin_orbit_eV": 0.0, "states_at_fermi_level_with_spin_orbit_per_eV_per_atom": 0.56, "dimensions_of_bonding": 3, "is_polar": false, "nearest_neighbours_Å": {"La–S": 2.94, "Ac–S": 2.97}, "neighbours": {"La": "6 S (2 at 2.94, 2 at 2.96 and 2 at 2.97 Å) [LaS₆ octahedron]", "Ac": "6 S (2 at 2.97 and 4 at 3.01 Å), 10 La (8 at 4.20 and 2 at 4.21 Å) and 2 Ac at 4.20 Å [AcS₆ octahedron]", "S1": "4 La at 2.96 Å and 2 Ac at 2.97 Å", "S2": "4 La (2 at 2.94 and 2 at 2.97 Å) and 2 Ac at 3.01 Å"}, "lowest_mixture_of_other_formulas": [{"formula": "LaS", "space_group": "Fm-3m", "share_of_atoms": 0.556, "formation_energy_eV_per_atom": -2.466, "structure_is_from": "the Materials Project"}, {"formula": "LaAc3S4", "space_group": "R-3m", "share_of_atoms": 0.444, "formation_energy_eV_per_atom": -2.365, "structure_is_by_analogy": true}], "energy_above_that_mixture_meV_per_atom": 7}, "structure": {"cell": {"a": 4.197, "b": 5.943, "c": 12.596}, "sites": [["La", "4i", 0, 0, 0.3341], ["Ac", "2a", 0, 0, 0], ["S", "2d", 0.5, 0, 0.5], ["S", "4j", 0.5, 0, 0.1712]], "relaxed_in": "r²SCAN+rVV10", "before_relaxation": {"source": "a calculated one from the Alexandria database", "space_group": "Immm", "cell": {"a": 4.211, "b": 5.962, "c": 12.605}, "sites": [["La", "4i", 0, 0, 0.3345], ["Ac", "2a", 0, 0, 0], ["S", "2d", 0.5, 0, 0.5], ["S", "4j", 0.5, 0, 0.1717]]}}, "notes_on_the_results": {"notes": ["Through its 6 S, La shares edges with 7 La and 5 Ac, and corners with 4 La (La–S–La 177 to 180°) and 2 Ac. Through its 6 S, Ac shares edges with 10 La and 2 Ac, and corners with 4 La and 2 Ac (Ac–S–Ac 180°).", "No lower state came from starting with parallel or opposed spins."]}, "run_times": {"relaxation_and_ground_state": ["The learned potential PET-MAD, first guess at the structure, which DFT may not use (6 atoms): 14 s on 4 vCPUs (AMD EPYC).", "r²SCAN+rVV10 single point, 8 runs (6 atoms): from 9 s (192 k-points, light settings) to 51 s (192 k-points, spin-polarised, light settings) on 4 vCPUs (Intel Xeon), summing to 3.9 min.", "r²SCAN+rVV10 single point, 5 runs (12 atoms, spin-polarised, light settings): from 20 s to 29 s (both of those: 96 k-points) on 16 vCPUs (Intel Xeon), summing to 2.1 min.", "r²SCAN+rVV10 relaxation (6 atoms, 243 k-points, 5 steps): 23 s on 16 vCPUs (Intel Xeon).", "r²SCAN+rVV10 single point with band energies (6 atoms, 320 k-points, bands at 235 k-points): 10 s on 16 vCPUs (Intel Xeon).", "r²SCAN+rVV10 single point with density of states (6 atoms, 135 k-points, 1,080-point k-mesh for the density of states): 8 s on 16 vCPUs (Intel Xeon).", "r²SCAN+rVV10+SOC single point with density of states (6 atoms, 135 k-points, 1,080-point k-mesh for the density of states): 65 s on 16 vCPUs (Intel Xeon).", "Together these used 79 vCPU-minutes."]}}